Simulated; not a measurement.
{"formula": "C14H8Mn2MoN12", "space_group": "P-1", "property": "magnetic ordering temperature, exchange couplings and magnons", "method": {"name": "r²SCAN+rVV10 fit to collinear orders' energies, with a classical Monte Carlo", "program": "The DFT code and UppASD 6.0.2", "known_error": "On insulators in our tests, it came within a quarter of the measured ordering temperature for 8 of 17, and was mostly too high."}, "notes": ["These values belong to the calculated collinear order, which may well not be the real one, and another order would have others.", "The couplings are from the energies of collinear orders, with the relaxed crystal held. 25 runs were made, in cells of up to 148 atoms. The k-meshes have 6 to 12 points.", "The Curie–Weiss temperature is much rougher than an ordering temperature, and can have the wrong sign where couplings compete.", "With the same couplings, quantum spins S would have mean-field and Curie–Weiss temperatures (S + 1)/S times as large as these classical ones.", "For Cr, Mn, Fe and Ni, r²SCAN's couplings are about 1.2 to 2.2 times too strong (judging by Alaei et al., arXiv:2504.15764). Classical spins order too low, which partly hides that in the temperature.", "An element's sites are numbered as they come in the structure.", "The remaining notes are on the crystal's structure and ground state.", "Without a U, the gap in r²SCAN+rVV10 of a compound with moments on an open d shell can be several times too narrow.", "r²SCAN+rVV10 can choose the wrong magnetic order, or give one to a crystal that really has none."], "caution": "Some of these results are doubtful; see the notes after them.", "values": {"neel_temperature_K": null}, "structure": {"cell": {"a": 9.714, "b": 9.786, "c": 10.755, "alpha": 95.07, "beta": 104.51, "gamma": 102.31}, "sites": [["Mn", "2i", 0.1151, 0.2334, 0.4726], ["Mn", "2i", 0.3467, 0.7161, 0.1972], ["Mo", "2i", 0.426, 0.7348, 0.7127], ["C", "2i", 0.0124, 0.6205, 0.1955], ["C", "2i", 0.0314, 0.6821, 0.0109], ["C", "2i", 0.0591, 0.97, 0.2492], ["C", "2i", 0.0707, 0.9338, 0.3707], ["C", "2i", 0.127, 0.3986, 0.8819], ["C", "2i", 0.1604, 0.1203, 0.7321], ["C", "2i", 0.2095, 0.772, 0.6761], ["C", "2i", 0.2742, 0.5368, 0.633], ["C", "2i", 0.3569, 0.7321, 0.5064], ["C", "2i", 0.3766, 0.1667, 0.137], ["C", "2i", 0.3995, 0.2502, 0.3738], ["C", "2i", 0.3728, 0.7272, 0.8951], ["C", "2i", 0.4691, 0.9608, 0.7235], ["C", "2i", 0.4789, 0.4373, 0.2321], ["N", "2i", 0.068, 0.1228, 0.6188], ["N", "2i", 0.0873, 0.0645, 0.8131], ["N", "2i", 0.1123, 0.3591, 0.9979], ["N", "2i", 0.0886, 0.7808, 0.6478], ["N", "2i", 0.1107, 0.6707, 0.1275], ["N", "2i", 0.1877, 0.4324, 0.5824], ["N", "2i", 0.2663, 0.1096, 0.0619], ["N", "2i", 0.298, 0.2389, 0.4144], ["N", "2i", 0.3228, 0.7247, 0.394], ["N", "2i", 0.3531, 0.7264, -0.0027], ["N", "2i", 0.4258, 0.5308, 0.2061], ["N", "2i", 0.4964, 0.9162, 0.2616], ["H", "2i", 0.0486, 0.6027, 0.2946], ["H", "2i", 0.0743, 0.7174, 0.9329], ["H", "2i", 0.1406, 0.0146, 0.2026], ["H", "2i", 0.1383, 0.0601, 0.9086], ["H", "2i", 0.1679, 0.939, 0.4478], ["H", "2i", 0.196, 0.3595, 0.0758], ["H", "2i", 0.2326, 0.4368, 0.8661], ["H", "2i", 0.2783, 0.1551, 0.7569]], "relaxed_in": "r²SCAN+rVV10", "starting_structure": "a measured one from the Crystallography Open Database"}, "ground_state": {"method": "r²SCAN+rVV10", "program": "dft", "energy_above_hull_meV_per_atom": 297, "magnetic_order": "antiferromagnetic"}, "notes_on_the_results": {"notes": ["The fit is too poor for any of the figures below to be given as a value. Such a misfit comes from couplings of more than two spins, from orbitals that are filled differently in different orders, or from longer couplings than could be fitted.", "They are fitted to E = −Σ J e·e over pairs of unit vectors, so a positive J favours parallel spins. There are 7 couplings, out to 7.2 Å, which take in those of longer bonds. Of the couplings, 2 are too small to tell from none, and taken as none. The fit misses the energies by 0.34 meV per spin, where those energies span 3.8 meV per spin. The spins are Mn1 5.0 and Mn2 5.0 μB, by the orders' net moments.", "The chief couplings in meV, each with the first atom's number of such neighbours and how their spins lie: Mn1–Mn1 −2.03 (1 at 4.79 Å, opposed); Mn1–Mn2 −1.60 (1 at 5.43 Å, opposed), −0.42 (1 at 6.12 Å, parallel), −0.42 (1 at 6.45 Å, opposed), −0.34 (1 at 6.71 Å, parallel).", "All of one atom's couplings add up to: Mn1 +3.29, Mn2 +1.25 meV. In such a sum each counts as positive where it favours this order. In the model, parallel spins lie 3.0 meV per spin above this order, with the structure held.", "Cooled in UppASD, the model ends in a spiral or canted state, 0.43 meV per spin below this order. That gain is 27.3% of the cooled state's energy. In that state the Mn1–Mn2 pairs at 6.12 Å that are parallel in this order have a mean cosine of −1.00, and the Mn1–Mn2 pairs at 6.71 Å that are parallel in this order have a mean cosine of +0.48. The gain is under twice what the fit misses its own energies by, so it doesn't show which state is really lower.", "In a classical Monte Carlo (UppASD) the cooled state orders at 1.4 K, against 13 K in mean field. That state isn't the collinear order that was calculated. In one direction its order has next to no stiffness, since its layers or chains are hardly coupled or since couplings cancel, and a lone layer or chain of such spins never quite orders. So the Monte Carlo's figure is only an estimate: the temperature at which the order spreads across the finite sample that was simulated, or across one of its layers. Whether and where the real crystal orders would depend on its anisotropy and on quantum fluctuations, which are left out. The Curie–Weiss temperature is −15 K for these classical spins.", "The remaining notes are on the crystal's structure and ground state.", "The crystal's relaxation moved far from the starting structure."]}, "run_times": {"this_property": ["r²SCAN+rVV10 single point, 25 runs (spin-polarised): from 19 s (74 atoms, 12 k-points) to 74 s (148 atoms, 8 k-points) on 16 vCPUs (AMD EPYC), summing to 20 min.", "UppASD, classical Heisenberg Monte Carlo temperature scan with the model's ground state (4 spins and 9 couplings per cell, supercells of some thousands of spins): 68 s on 16 vCPUs (AMD EPYC).", "Together these used 5.7 vCPU-hours."]}}